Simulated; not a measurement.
{"guest": "B", "face": "W(110)", "about": "B in place of W, from the face inwards. That bears on whether it gathers at the face of a growing film of W, or is buried in it.", "method": "Plane-wave PAW DFT in VASP 6.6.1, with its usual datasets at 450 eV. rev-vdW-DF2 made the structures, from the proposals of the learned potential PET-MAD. RPBE, BEEF-vdW and r²SCAN+rVV10 are single points on those, with all lengths scaled to each one's own lattice. The face is an ideal one, in a small cell with no other defect, and energies are electronic unless they say otherwise. The slab is W48, 11.1 Å thick with its lowest 16 atoms held, in a cell of 0.57 nm² by 24.7 Å. Its k-mesh is 3×3 for structures and 5×5 for energies, which are extrapolated from a Gaussian smearing of 0.2 eV, and have a dipole correction. The slab's runs have no spin, and each state was tested for a magnet from one start in rev-vdW-DF2. Against rev-vdW-DF2's, lengths are +0.8% in RPBE, +0.5% in BEEF-vdW, -0.1% in r²SCAN+rVV10. The guest is counted from BH3 less 3/2 H2, in the gas, and the atom that it replaces from solid W.", "search": "One W atom was replaced in each of 3 of its planes. At each site, PET-MAD relaxed 32 starts up to 1.5 Å off the site, and DFT the lowest one or two that stayed within 2.4 Å of it and left the other atoms on theirs. Any structure in which whole planes of the film had slid was set aside, even if lower, since these values are for the unfaulted film. The guest may be lower between the atoms, on top of the face, or where a neighbour has filled the site, none of which is sought here, and nor is any barrier.", "known_errors": ["Our check against measurements, mostly quoted ones, had only lone atoms in pure metals, with no halogen and only two on a lattice site. It added the interstitials' zero-point energies. For the deepest H's energy against the enthalpy of solution in the bulk, in 14 cases (H), rev-vdW-DF2 was off by a mean 0.11 eV (24% of their mean size), and by 21% in the changes between them, which met our mark. The first figure is 42% in RPBE, 52% in BEEF-vdW and 23% in r²SCAN+rVV10. For the face's state against the deepest, beside the enthalpy of segregation, in 15 cases (C, S, Si and H), rev-vdW-DF2 was off by a mean 0.29 eV (23% of their mean size), and by 56% in the changes between them, which missed our mark. The first figure is 25% in RPBE, 25% in BEEF-vdW and 30% in r²SCAN+rVV10. Those on a lattice site were off by 0.70 eV (50%) and 0.75 eV (79%), against measurements that we had marked beforehand as weak.", "In random samples, the differences between a case's states and tops moved by a mean 0.01 eV (1% of their mean size) and at most 0.10 eV, in 174 cases, with two more k-points each way in rev-vdW-DF2. Lone atoms' formation energies then moved by a mean 0.01 eV (1% of their mean size) and at most 0.14 eV, in 171 cases. The Bader charges' grid wasn't tested.", "Our DFT code, a second code with its own datasets, differed on the energies between states and tops by a mean 0.02 eV (1% of their mean size) and at most 0.14 eV, in 122 cases, and in r²SCAN+rVV10 by a mean 0.02 eV (1% of their mean size) and at most 0.15 eV, in 122 cases. It didn't repeat the formation energies.", "On lattice sites, a larger slab moved those differences in rev-vdW-DF2 by a mean 0.11 eV (13% of their mean size) and at most 0.53 eV, in 18 cases, and the formation energies by a mean 0.09 eV (5% of their mean size) and at most 0.59 eV, in 20 cases.", "Between the atoms, a larger slab moved those differences in rev-vdW-DF2 by a mean 0.08 eV (4% of their mean size) and at most 0.37 eV, in 9 cases, and the formation energies by a mean 0.05 eV (4% of their mean size) and at most 0.20 eV, in 9 cases.", "With three times the starts, on the same potential, 1 of 119 states and 1 of 15 tops were new or over 0.05 eV lower."], "sites": [{"site_under_the_outermost_atoms_Å": 0.0, "the_guest_lies": "in the site", "formation_energy_eV": {"rev-vdW-DF2": -0.12, "RPBE": 0.15, "BEEF-vdW": 0.06, "r²SCAN+rVV10": 0.01, "range": "0.27 eV, of values near zero", "signs": "differ"}, "energy_over_that_at_4.4_Å_eV": {"rev-vdW-DF2": -1.58, "RPBE": -1.56, "BEEF-vdW": -1.71, "r²SCAN+rVV10": -1.84, "range": "0.28 eV, 17% of their mean size", "signs": "agree"}, "in_rev-vdW-DF2": {"move_off_the_site_Å": 0.79, "height_over_the_clean_face's_outermost_atoms_Å": -0.49, "nearest_neighbours_Å": {"W": [2.27, 2.27, 2.35, 2.35, 2.4]}, "bader_charge_e": -0.76, "largest_move_of_a_film_atom_Å": 0.07, "it_and_its_neighbours_Å": "B 0.00 0.00 -0.49; W 0.32 -2.20 -0.02; W -2.18 -0.43 -0.02; W -0.92 1.40 -2.14; W 1.63 -0.40 -2.14; W -0.95 -1.35 -2.23"}}, {"site_under_the_outermost_atoms_Å": 2.2, "the_guest_lies": "beside or over the vacancy, rather than in it", "formation_energy_eV": {"rev-vdW-DF2": 1.42, "RPBE": 1.66, "BEEF-vdW": 1.7, "r²SCAN+rVV10": 1.79, "range": "0.37 eV, 23% of their mean size", "signs": "agree"}, "energy_over_that_at_4.4_Å_eV": {"rev-vdW-DF2": -0.05, "RPBE": -0.06, "BEEF-vdW": -0.07, "r²SCAN+rVV10": -0.06, "range": "0.02 eV, of values near zero", "signs": "agree"}, "in_rev-vdW-DF2": {"move_off_the_site_Å": 0.88, "height_over_the_clean_face's_outermost_atoms_Å": -2.2, "nearest_neighbours_Å": {"W": [2.2, 2.28, 2.32, 2.32, 2.4]}, "bader_charge_e": -0.67, "largest_move_of_a_film_atom_Å": 0.11, "it_and_its_neighbours_Å": "B 0.00 0.00 -2.20; W 0.55 -0.39 -0.10; W 0.57 -0.40 -4.37; W -0.72 -2.20 -2.19; W 1.84 1.41 -2.19; W 1.96 -1.39 -2.19"}}, {"site_under_the_outermost_atoms_Å": 4.4, "the_guest_lies": "beside or over the vacancy, rather than in it", "formation_energy_eV": {"rev-vdW-DF2": 1.47, "RPBE": 1.72, "BEEF-vdW": 1.77, "r²SCAN+rVV10": 1.85, "range": "0.38 eV, 22% of their mean size", "signs": "agree"}, "in_rev-vdW-DF2": {"move_off_the_site_Å": 0.82, "height_over_the_clean_face's_outermost_atoms_Å": -5.04, "nearest_neighbours_Å": {"W": [2.31, 2.31, 2.34, 2.34, 2.4]}, "bader_charge_e": -0.66, "largest_move_of_a_film_atom_Å": 0.07, "it_and_its_neighbours_Å": "B 0.00 0.00 -5.04; W 0.96 -1.35 -6.64; W -1.59 0.46 -6.64; W 2.22 0.45 -4.45; W -0.31 2.24 -4.45; W 1.00 1.41 -6.71"}}], "run_times": ["rev-vdW-DF2 single points on a crystal at several volumes in VASP (1 atoms): 403 s on 16 vCPUs (AMD EPYC).", "RPBE single points on a crystal at several volumes in VASP (1 atoms): 21 s on 16 vCPUs (AMD EPYC).", "BEEF-vdW single points on a crystal at several volumes in VASP (1 atoms): 228 s on 16 vCPUs (Intel Xeon).", "r²SCAN+rVV10 single points on a crystal at several volumes in VASP (1 atoms): 94 s on 16 vCPUs (AMD EPYC).", "a search with the learned potential PET-MAD, 4 runs (48 atoms): 34 to 52 s each on 16 vCPUs (AMD EPYC, Intel Xeon).", "rev-vdW-DF2 relaxation of a slab in VASP, with the learned potential PET-MAD choosing the steps, 7 runs (48 atoms): 546 to 1,046 s each on 16 vCPUs (AMD EPYC, Intel Xeon).", "rev-vdW-DF2 single point on a slab in VASP, with Bader's charges by critic2, 6 runs (48 atoms): 563 to 905 s each on 16 vCPUs (AMD EPYC).", "RPBE, BEEF-vdW and r²SCAN+rVV10 single points on a slab in VASP, 4 runs (48 atoms): 2,260 to 5,151 s each on 16 vCPUs (AMD EPYC).", "rev-vdW-DF2 test for spin in VASP, 4 runs (48 atoms): 1,117 to 4,895 s each on 16 vCPUs (AMD EPYC, Intel Xeon).", "rev-vdW-DF2 relaxation of a molecule, and its single points in four functionals, in VASP, 2 runs (2 to 4 atoms): 132 to 462 s each on 16 vCPUs (AMD EPYC)."]}